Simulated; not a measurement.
{"formula": "YSn2Bi", "space_group": "P4/mmm", "property": "optical response and colour of a metal", "method": {"name": "r²SCAN+rVV10", "program": "dft", "known_error": "In our tests on 21 metals, its reflectance near 633 nm missed the measured one by 4 percentage points in the median, but by 19 to 28 in copper, TiN and AuAl₂, and in an earlier test by 38 in VN."}, "notes": ["The spectrum is that of independent particles, without local fields or spin–orbit coupling. The free electrons' damping isn't calculated, but taken as 0.1 eV. The transitions between bands are smeared by 0.1 eV, and their lifetimes, which would smooth peaks and dips, are left out.", "A reflectance is a flat surface's at normal incidence, and the colour is that of its mirror reflection in daylight. They and ε are means over polarisations. The film is free-standing and has that mean ε, and the sunlight is AM1.5G. The sphere is far smaller than the wavelength, and a value for a range is a mean over photon energy.", "The lowest plasmon is taken as the first energy at which ε₁ rises through zero with an ε₂ under 2, or under 5 if that zero is sharp. The strongest peak of energy loss can lie far higher. Over 8 eV ε₁ often grazes zero, so the plasmon can be many eV wide, and another zero could have counted. Its energy hasn't been tested against measurement."], "values": {"unscreened_plasma_energy_of_free_electrons_eV": 6.75, "least_unscreened_plasma_energy_over_polarisations_eV": 6.08, "polarisation_of_plasmon_and_onset": "along c", "lowest_plasmon_eV": 13.21, "interband_onset_eV": null, "reflectance_percent": {"450 nm": 69, "550 nm": 70, "633 nm": 70, "650 nm": 70}, "permittivity_at_633_nm": {"ε1": -15, "ε2": 26}, "interband_ε2": {"0.5 eV": 76, "0.75 eV": 76, "1 eV": 56, "1.25 eV": 37, "1.5 eV": 30, "2 eV": 25, "3 eV": 13, "5 eV": 6.5}, "plasmonic_quality_−ε1/ε2_at_633_nm": 0.59, "colour_CIELAB": {"L*": 87, "a*": 0, "b*": 1, "C*": 1}, "sunlight_absorbed_by_an_opaque_piece_percent": 24, "daylight_through_a_10_nm_film_percent": 16, "width_of_hyperbolic_range_eV": 0.0, "absorption_of_a_small_sphere_in_water_um2_per_um3": {"400 to 700 nm": 11, "700 to 1350 nm": 2.6}, "mean_interband_ε2_from_800_to_2500_nm": 54}, "structure": {"cell": {"a": 4.586, "c": 5.147}, "sites": [["Y", "1a", 0, 0, 0], ["Sn", "2e", 0, 0.5, 0.5], ["Bi", "1c", 0.5, 0.5, 0]], "relaxed_in": "r²SCAN+rVV10", "starting_structure": "a calculated one from the Alexandria database"}, "ground_state": {"method": "r²SCAN+rVV10", "program": "dft", "energy_above_hull_meV_per_atom": 164, "magnetic_order": "none"}, "notes_on_the_results": {"notes": ["The free electrons' plasma energy is 6.75 eV (6.1 across c and 7.9 along c). The plasmon is given for light polarised along c, where the crystal conducts best. With the transitions between bands, the lowest plasmon lies at 13.21 eV, where that polarisation's ε₁ rises through zero and ε₂, with the free electrons' part, is 0.37.", "For light polarised along c, the ε₂ of the transitions between bands is already over 1 at 0.3 eV, the lowest energy that is looked at, so no onset is given. A clear window, in which it stays under 1 just above the plasmon, is looked for only where the plasmon lies under 5 eV.", "The absorption of a small sphere of it in water has no strong, clear peak between 0.5 and 5 eV, but rises to 73 μm² per μm³ by 5 eV. The sphere's plasmon needs ε₁ near −3.5 and a small ε₂."]}, "run_times": {"this_property": ["r²SCAN+rVV10 single point with independent-particle optics (4 atoms, 588 k-points, 294-point k-mesh for the optics, 65 bands, k·p interpolation between the k-points): 25 s on 4 vCPUs (AMD EPYC)."]}}